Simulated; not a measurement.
{"formula": "CoSb3", "space_group": "Im-3", "property": "lattice thermal conductivity", "of": {"temperature_K": 300}, "method": {"name": "the phonons' Boltzmann equation with three-phonon, four-phonon and isotope scattering, and wave-like tunnelling between branches, on forces from r²SCAN", "program": "The DFT code, phono3py 4.13 and FourPhonon 1.3, with our own scripts for the force constants and the isotopes' scattering", "known_error": "In our test of r²SCAN near 300 K on 44 crystals that are bonded in three dimensions, it lay typically 13% above single crystals' measured values and 50% above polycrystals', and one in ten was off by a factor of 2. Our tests used an earlier version of our scripts."}, "notes": ["The conductivity is a mean over directions, for the perfect lattice as it is at 0 K, whether or not that survives to this temperature.", "The force constants were fitted to the forces in 54 randomly displaced supercells, with Born charges found by perturbation theory with r²SCAN.", "The strongest bonds set the cubic forces' share, which says little of a loosely held atom.", "The carriers' medians are weighted by the heat that each mode carries, and that of the free path needn't be the product of the other two. These medians follow whichever modes still carry the heat, so more scattering can raise them.", "Branches are counted from the lowest at each wavevector.", "The phonons' mesh has 343 wavevectors, and a listed mode's share of the heat is that of all its equivalent wavevectors together. The modes nearest Γ also stand for the longer waves that the mesh misses, so their shares, and those of the lowest frequencies, depend on the mesh.", "Tunnelling between branches is in the conductivity, and is left out of the shares of the heat and of the medians.", "The grains' walls are taken to scatter every phonon.", "Wavevectors q are in the reciprocal axes of the conventional cell.", "The values leave out spin–orbit coupling."], "caution": "The crystal's structure or ground state is in some doubt; see the notes after the results.", "structure": {"cell": {"a": 9.056}, "sites": [["Co", "8c", 0.25, 0.25, 0.25], ["Sb", "24g", 0, 0.1586, 0.334]], "relaxed_in": "r²SCAN", "starting_structure": "a measured one from the Crystallography Open Database"}, "values": {"conductivity_W_per_m_K": 12, "isotopically_pure_conductivity_W_per_m_K": 13, "conductivity_in_100_nm_grains_W_per_m_K": 4.9, "frequency_below_which_heat_is_carried_in_100_nm_grains_cm-1": {"50%": 59, "90%": 137}, "percent_of_heat_by_the_lowest_three_branches_in_100_nm_grains": 62, "lattice_thermal_diffusivity_mm2_per_s": 7.4, "isochoric_heat_capacity_MJ_per_m3_K": 1.69, "heat_carriers": {"median_free_path_nm": 200, "median_speed_km_per_s": 2.5, "median_lifetime_ps": 65, "percent_of_heat_capacity_that_carries_half_the_heat": 0.96}, "frequency_below_which_heat_is_carried_cm-1": {"50%": 45, "90%": 97}, "percent_of_heat_by_frequency_cm-1": {"0 to 40": 44, "40 to 60": 31, "60 to 80": 11, "80 to 100": 4, "100 to 120": 2, "120 to 140": 3, "over 140": 4}, "percent_of_heat_by_branch": {"1": 29, "2": 22, "3": 31, "4": 2, "5": 1, "6": 1, "7 to 48": 12}, "modes_that_carry_the_most_heat": [{"branch": 3, "at": "q = (1/7, 1/7, 0)", "equivalent_wavevectors": 12, "frequency_cm-1": 35, "speed_km_per_s": 4.6, "lifetime_ps": 140, "percent_of_heat": 16.1}, {"branch": 1, "at": "q = (1/7, 1/7, 0)", "equivalent_wavevectors": 12, "frequency_cm-1": 20, "speed_km_per_s": 2.6, "lifetime_ps": 180, "percent_of_heat": 7.0}, {"branch": 3, "at": "q = (2/7, 1/7, 1/7)", "equivalent_wavevectors": 24, "frequency_cm-1": 59, "speed_km_per_s": 4.0, "lifetime_ps": 49, "percent_of_heat": 6.8}, {"branch": 1, "at": "q = (2/7, 1/7, 1/7)", "equivalent_wavevectors": 24, "frequency_cm-1": 36, "speed_km_per_s": 2.6, "lifetime_ps": 84, "percent_of_heat": 4.8}, {"branch": 2, "at": "q = (2/7, 1/7, 1/7)", "equivalent_wavevectors": 24, "frequency_cm-1": 38, "speed_km_per_s": 2.7, "lifetime_ps": 74, "percent_of_heat": 4.6}, {"branch": 2, "at": "q = (1/7, 1/7, 0)", "equivalent_wavevectors": 12, "frequency_cm-1": 24, "speed_km_per_s": 3.1, "lifetime_ps": 71, "percent_of_heat": 3.9}, {"branch": 3, "at": "q = (2/7, 0, 0)", "equivalent_wavevectors": 6, "frequency_cm-1": 52, "speed_km_per_s": 4.4, "lifetime_ps": 64, "percent_of_heat": 3.0}, {"branch": 1, "at": "q = (2/7, 2/7, 0)", "equivalent_wavevectors": 12, "frequency_cm-1": 39, "speed_km_per_s": 2.4, "lifetime_ps": 120, "percent_of_heat": 2.8}], "heat_capacity_weighted_anharmonic_linewidth_percent_of_frequency": 0.35, "cubic_forces_at_classical_thermal_displacements_percent_of_harmonic": 14, "four_phonon_percent_of_heat_carrying_phonons_scattering": 3, "tunnelling_percent_of_conductivity": 1}, "measured": ["The measured thermal conductivity of the lattice is 10 W/(m K) (quoted by Toberer et al., Journal of Materials Chemistry, 2011).", "Defects scatter too, so a real sample's value tends to lie below a perfect crystal's.", "Measured: thermal conductivity 5 W/(m K) (skutterudite, 300 K).", "Measured: thermal conductivity 10 W/(m K) (skutterudite)."], "ground_state": {"method": "r²SCAN", "program": "dft", "energy_above_hull_meV_per_atom": 0, "magnetic_order": "none"}, "notes_on_the_results": {"notes": ["The isotopes' scattering is by Tamura's formula, with each atom's density of modes from our own sum over 20,833 wavevectors, in place of phono3py's widths. The Boltzmann equation's time includes two further solutions that were made as checks.", "The conductivity may not be converged, since the mesh of phonons has only 343 wavevectors.", "The conductivity would be 4% higher without four-phonon scattering, and 1% lower in the relaxation-time approximation.", "Our own correction for the longest sound waves, which phono3py's mesh samples poorly, gives 16% of the conductivity.", "Tunnelling isn't calculated again for the mean values without four-phonon scattering, with one isotope of each element and in grains, but is held at 0.15 W/(m K).", "By the fitted force constants, the lowest optical mode at Γ is 81 cm⁻¹, with 99% of its kinetic energy on Sb; and the lowest mode of the waves that double the cell, at H, is 57 cm⁻¹, with 91% of its kinetic energy on Sb.", "A separate calculation of its harmonic spectrum, by frozen waves, found no imaginary mode at its own wavevectors.", "The remaining notes are on the crystal's structure and ground state.", "In r²SCAN, a gap as narrow as this crystal's is often half the real one, or less."]}, "run_times": {"this_property": ["Drawing of randomly displaced supercells: 3 s on 4 vCPUs (Intel Xeon).", "r²SCAN single point, 42 runs: from 71 s (48 atoms, 16 k-points) to 12 min (80 atoms, 16 k-points) on 4 vCPUs, summing to 2.7 h.", "r²SCAN single point, 9 runs: from 23 s (64 atoms, 2×2×2 k-mesh) to 2.9 min (80 atoms, 36 k-points) on 16 vCPUs, summing to 14 min.", "r²SCAN single point, 7 runs: from 4 s (80 atoms, 2×2×2 k-mesh) to 5 s (80 atoms, 16 k-points) on one H100 GPU, summing to 29 s.", "r²SCAN DFPT permittivity and Born charges with their ground state (16 atoms, 5×5×5 k-mesh, 9×9×9 k-mesh for the density and further k-points of its own for the field's response): 7 s on one H100 GPU.", "phono3py and FourPhonon, phonon Boltzmann transport with three-phonon scattering and randomly sampled four-phonon processes, after a fit of force constants to given forces (16 atoms, 343 three-phonon q-points): 1.8 min on 16 vCPUs (AMD EPYC).", "Together these used 15 vCPU-hours and 35 s of an H100."]}}